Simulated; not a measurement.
{"formula": "Mn5Al2SiB2", "space_group": "P4/mbm", "property": "a calculation that gave no result", "of": {"calculation": "magnetocrystalline anisotropy", "settings": {"functional": "r2SCAN", "self-consistent": false}}, "method": {"name": "magnetocrystalline anisotropy, for the crystal as relaxed in r²SCAN", "program": "dft"}, "notes": ["The remaining notes are on the crystal's structure and ground state.", "r²SCAN can give a metal moments that are too large, or that the real one lacks, and can choose the wrong order."], "structure": {"cell": {"a": 8.757, "c": 2.789}, "sites": [["Mn", "2c", 0, 0.5, 0.5], ["Mn", "8j", 0.0649, 0.2111, 0.5], ["Al", "4g", 0.1785, 0.6785, 0], ["Si", "2a", 0, 0, 0], ["B", "4g", 0.3724, 0.8724, 0]], "relaxed_in": "r²SCAN", "starting_structure": "a calculated one from the Alexandria database"}, "ground_state": {"method": "r²SCAN", "program": "dft", "energy_above_hull_meV_per_atom": 130, "magnetic_order": "ferromagnetic"}, "notes_on_the_results": {"notes": ["The anisotropy is not settled, since the spins' response to spin–orbit coupling comes out unstable. An unstable response may be the method's fault, or the calculated collinear order may be no minimum."]}, "run_times": {"this_calculation": ["r²SCAN single point with force-theorem magnetic anisotropy, stopped by an error, 3 runs (20 atoms, 162 k-points, spin-polarised): 62 s to 2.4 min each on 16 vCPUs (Intel Xeon), summing to 4.5 min."]}}